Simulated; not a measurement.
{"formula": "C8H15N3O2S", "space_group": "P-1", "property": "relaxed structure and formation energy", "method": {"name": "r²SCAN+rVV10", "program": "dft", "known_error": "On molecular and organic crystals with hydrogen in our tests, none with a Hubbard U, it put 14 formation energies 0.1 eV per atom below their measured enthalpies, and made volumes 5% too small, on average. Its competing phases and elements may have used any of our builds. Put on one zero, their energies agreed within 0.13 meV per atom in nine of ten, but about one magnetic run in fifty ended in another state."}, "notes": ["The hull is built from a list of measured and predicted phases of these elements, in the same method. Most of those were relaxed by a learned potential and then loosely by DFT, which in a few left the potential's cell as it was.", "The formation energy leaves out zero-point energy, which matters with so much hydrogen, and in our tests those of compounds rich in N–H bonds lay 0.06 to 0.19 eV per atom below their measured enthalpies.", "The cohesive energy is relative to free atoms, and not to free molecules.", "An organic compound can lie far above the hull and still keep, since its bonds change only over high barriers.", "The groups are judged by their atoms' distances, and leave out bonds to metals.", "A label such as C1 counts that element's sites, in the structure's order.", "The formation energy is relative to graphite, H₂ molecules, O₂ molecules, N₂ molecules and orthorhombic S₈.", "Our list of phases has no other structure of this formula, so none was compared.", "In a crystal of molecules, the gap in r²SCAN+rVV10 was typically 35 to 45% narrower than by G₀W₀ in our tests."], "values": {"formation_energy_eV_per_atom": -0.302, "energy_above_hull_meV_per_atom": 114, "cohesive_energy_eV_per_atom": 4.44, "band_gap_eV": 3.31, "gap_is_direct": false, "least_direct_gap_eV": 3.34, "density_g_per_cm3": 1.44, "volume_Å3_per_atom": 8.62, "magnetic_order": "none", "covalent_groups_of_non_metals_per_formula_unit": {"C8H11N2O2S": 1, "NH4": 1}, "dimensions_of_bonding": 0, "is_polar": false, "nearest_neighbours_Å": {"H–N": 1.02, "C–H": 1.08, "C–O": 1.25, "C–N": 1.36, "C–S": 1.69}, "neighbours": {"C1 and C2": "3 H at 1.09 Å and 1 C at 1.52 Å", "C3 and C5": "2 H at 1.09 Å (109° apart), 1 N at 1.47 Å and 1 C at 1.52 Å (N–C–C 111°)", "C4": "2 N at 1.36 and 1.37 Å (117° apart) and 1 S at 1.69 Å", "C6 and C7": "1 O at 1.25 to 1.26 Å, 1 C at 1.39 to 1.40 Å and 1 N at 1.41 to 1.42 Å", "C8": "1 H at 1.08 Å and 2 C at 1.39 and 1.40 Å (C–C–C 122°)", "H1, H2, H3, H4, H5, H6, H7, H8, H9, H11 and H15": "1 C at 1.08 to 1.09 Å", "H10": "1 N at 1.02 Å, facing 1 S at 2.50 Å (N–H···S 147°)", "H12 and H14": "1 N at 1.04 to 1.05 Å, facing 1 O at 1.66 to 1.72 Å (N–H···O 167 to 168°)", "H13": "1 N at 1.03 Å, facing 1 O at 1.79 Å (N–H···O 167°)", "O1 and O2": "1 C at 1.25 to 1.26 Å", "N1 and N2": "3 C at 1.36 to 1.47 Å", "N3": "4 H at 1.02 to 1.05 Å", "S": "1 C at 1.69 Å"}, "lowest_mixture_of_other_formulas": [{"formula": "(NH4)2S", "space_group": "Fm-3m", "share_of_atoms": 0.379, "formation_energy_eV_per_atom": -0.377, "structure_is_from": "OQMD"}, {"formula": "C", "share_of_atoms": 0.276}, {"formula": "NH3·H2O", "space_group": "Pbca", "share_of_atoms": 0.241, "formation_energy_eV_per_atom": -0.675}, {"formula": "H2O", "space_group": "R-3", "share_of_atoms": 0.103, "formation_energy_eV_per_atom": -1.067, "structure_is_from": "the Materials Project"}], "energy_above_that_mixture_meV_per_atom": 114}, "structure": {"cell": {"a": 8.326, "b": 8.696, "c": 8.845, "alpha": 99.28, "beta": 117.36, "gamma": 108.91}, "sites": [["C", "2i", 0.0772, 0.0384, 0.2795], ["C", "2i", 0.0969, 0.3748, 0.6439], ["C", "2i", 0.1393, 0.0278, 0.8808], ["C", "2i", 0.2159, 0.7779, 0.858], ["C", "2i", 0.2807, 0.5222, 0.8194], ["C", "2i", 0.3463, 0.0087, 0.7584], ["C", "2i", 0.4084, 0.7545, 0.7215], ["C", "2i", 0.4283, 0.9135, 0.7018], ["H", "2i", 0.0413, 0.6186, 0.3807], ["H", "2i", 0.0829, 0.037, 0.405], ["H", "2i", 0.0864, 0.2494, 0.6546], ["H", "2i", 0.1087, 0.3825, 0.5271], ["H", "2i", 0.1401, 0.9543, 0.2495], ["H", "2i", 0.145, 0.0105, 1.0018], ["H", "2i", 0.1716, 0.1715, 0.3018], ["H", "2i", 0.2302, 0.1652, 0.9142], ["H", "2i", 0.2652, 0.52, 0.9346], ["H", "2i", 0.2616, 0.5652, 0.2356], ["H", "2i", 0.4197, 0.5149, 0.8501], ["H", "2i", 0.4449, 0.6495, 0.4603], ["H", "2i", 0.4514, 0.5103, 0.3111], ["H", "2i", 0.4974, 0.7144, 0.3055], ["H", "2i", 0.5115, 0.9662, 0.6428], ["O", "2i", 0.3581, 0.1525, 0.7461], ["O", "2i", 0.4737, 0.6603, 0.6676], ["N", "2i", 0.2395, 0.9337, 0.8358], ["N", "2i", 0.3062, 0.6938, 0.8061], ["N", "2i", 0.4139, 0.6114, 0.3279], ["S", "2i", 0.0823, 0.6927, 0.9468]], "relaxed_in": "r²SCAN+rVV10", "before_relaxation": {"source": "a measured one from the Crystallography Open Database", "space_group": "P-1", "cell": {"a": 8.472, "b": 8.853, "c": 8.964, "alpha": 98.44, "beta": 116.06, "gamma": 109.92}, "sites": [["C", "2i", 0.0645, 0.0403, 0.2731], ["C", "2i", 0.0998, 0.376, 0.6506], ["C", "2i", 0.1453, 0.0207, 0.8774], ["C", "2i", 0.2168, 0.7734, 0.854], ["C", "2i", 0.2772, 0.5204, 0.8171], ["C", "2i", 0.3502, 0.0021, 0.7535], ["C", "2i", 0.4063, 0.751, 0.7168], ["C", "2i", 0.4289, 0.9079, 0.6985], ["H", "2i", 0.0177, 0.6168, 0.3681], ["H", "2i", 0.0651, 0.035, 0.3796], ["H", "2i", 0.0907, 0.268, 0.663], ["H", "2i", 0.1135, 0.385, 0.5511], ["H", "2i", 0.1169, 0.968, 0.2439], ["H", "2i", 0.144, 0.004, 0.9815], ["H", "2i", 0.1443, 0.1564, 0.2913], ["H", "2i", 0.221, 0.1424, 0.9065], ["H", "2i", 0.2611, 0.513, 0.9169], ["H", "2i", 0.291, 0.572, 0.253], ["H", "2i", 0.3946, 0.5084, 0.8401], ["H", "2i", 0.429, 0.631, 0.439], ["H", "2i", 0.448, 0.519, 0.314], ["H", "2i", 0.484, 0.702, 0.305], ["H", "2i", 0.4999, 0.9525, 0.6471], ["O", "2i", 0.3637, 0.1438, 0.7409], ["O", "2i", 0.4691, 0.6575, 0.6638], ["N", "2i", 0.2417, 0.9272, 0.8305], ["N", "2i", 0.3033, 0.6898, 0.8012], ["N", "2i", 0.4081, 0.6058, 0.3253], ["S", "2i", 0.0862, 0.69, 0.9458]]}}, "measured": ["Measured at an unlisted temperature: a = 8.472 Å, b = 8.853 Å, c = 8.964 Å, α = 98.44°, β = 116.06° and γ = 109.92° (Molokeev et al., Polyhedron, 2015; COD 1529240). The relaxed volume is 6.0% smaller. In the measured cell, the relaxed fractional coordinates put every atom but H within 0.12 Å of its measured place, and every H within 0.26 Å. A measured place of H is often rough, above all where it was found with X-rays, which hardly see H and put it too near the atom that it is bonded to."], "notes_on_the_results": {"notes": ["DFT reaches this structure both by itself and after a learned potential has taken the relaxation's first steps. No distortion of lower symmetry was looked for, except any that an order of spins or orbitals brings, so the crystal may be unstable against one.", "Its volume ends 6% smaller than in the measured structure from which it began. The calculation leaves out thermal and zero-point expansion.", "The strongest bonds, judged by their lengths, form separate C₈H₁₁O₂N₂S and NH₄ groups, and the shortest contact between those is H–O at 1.66 Å. Between atoms other than H it is O–N at 2.70 Å.", "No moments survive from a start with parallel spins.", "The band gap is indirect, from the zone-boundary point k = (0, 0, 0.5) to Γ. The least direct gap lies at Γ. Here k is in the reciprocal axes of the conventional cell."]}, "run_times": {"relaxation_and_ground_state": ["The learned potential PET-MAD, first guess at the structure, which DFT may not use (58 atoms): 41 s on 4 vCPUs (AMD EPYC).", "r²SCAN+rVV10 single point, 2 runs (58 atoms, 3×3×3 k-mesh, spin-polarised): 15 to 16 s each on 16 vCPUs (AMD EPYC).", "r²SCAN+rVV10 relaxation, 4 runs (58 atoms): from 17 s (3×3×3 k-mesh, 6 steps) to 35 s (3×3×3 k-mesh, 13 steps) on 16 vCPUs (AMD EPYC), summing to 96 s.", "r²SCAN+rVV10 single point with band energies, 3 runs (58 atoms, 3×3×3 k-mesh): from 11 s (bands at 29 k-points) to 29 s (bands at 106 k-points) on 16 vCPUs (AMD EPYC), summing to 51 s.", "Together these used 50 vCPU-minutes."]}}